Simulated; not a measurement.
{"formula": "HfSnSi2O7", "space_group": "C2", "property": "point defect", "of": {"defect": "Si on Hf's site"}, "method": {"name": "DD-RSH-CAM supercell at one k-point, with the atoms held where r²SCAN left them after a search in PBEsol, and corrected for its size", "program": "VASP 6.6.1, with our DFT code for the band gap and the permittivities, and pydefect 0.10.1 for the correction"}, "notes": ["Charges from +4 to −2 were calculated, in a supercell of 88 atoms whose images lie 10.6 Å apart. There, at one mean-value k-point, away from Γ, VASP relaxed 23 defect structures with PBEsol, and then, with r²SCAN, the best at each charge that the defect held. A relaxation stops, often at its first step in the second functional, once it is predicted to gain under 4 meV more in the first or 8 meV in the second, and that gain is counted. One that runs out of steps may have up to 50 meV left. The size correction (after Kumagai and Oba) uses a static permittivity of 11 to 68 by axis.", "An electron that might trap itself beside it wasn't sought. This Si has no valence electron left to give once the defect's charge is 0, so at +4 the further holes are on the host's atoms. Only the nearest neighbours are listed, so longer bonds may be left out.", "The remaining notes are on the crystal's structure and ground state.", "The gap in r²SCAN is typically 20 to 30% too narrow, by our tests."], "caution": "Some of these results are doubtful; see the notes after them.", "structure": {"cell": {"a": 7.013, "b": 8.667, "c": 4.661, "beta": 100.49}, "sites": [["Hf", "2a", 0, 0, 0], ["Sn", "2a", 0, 0.3931, 0], ["Si", "4c", 0.2111, 0.6812, 0.428], ["O", "2b", 0, 0.6268, 0.5], ["O", "4c", 0.1373, 0.1926, 0.2632], ["O", "4c", 0.1808, 0.8404, 0.2381], ["O", "4c", 0.2081, 0.0447, 0.7575]], "relaxed_in": "r²SCAN", "starting_structure": "a calculated one from the Open Quantum Materials Database"}, "values": {"host_band_gap_eV": 5.19, "stable_charges": null, "transition_levels": [{"charges": "+4/+1", "above_valence_band_eV": null, "below_conduction_band_eV": null}, {"charges": "+1/0", "above_valence_band_eV": null, "below_conduction_band_eV": null}, {"charges": "0/-2", "above_valence_band_eV": null, "below_conduction_band_eV": null}]}, "ground_state": {"method": "r²SCAN", "program": "our DFT code", "energy_above_hull_meV_per_atom": 97, "magnetic_order": "none"}, "notes_on_the_results": {"notes": ["VASP then ran DD-RSH-CAM on seven of the defect's structures and on the perfect cell, with the atoms held. Those are the states that were stable in r²SCAN or might become so, and the hybrid hasn't tested any other charge. The valence-band top is the perfect cell's highest level, moved by r²SCAN's step from its k-point to the true top, and the gap of 5.2 eV is DD-RSH-CAM's by our DFT code. These values leave out spin–orbit coupling, which narrows the ground state's gap by 0.04 eV. DD-RSH-CAM's share of exact exchange falls from 100% at short range to 26% at long range, which is the inverse of the crystal's electronic permittivity, and is half way between at 0.3 Å. Where a band edge is made of d levels whose shell isn't full, DD-RSH-CAM's gap can be far too wide: by 1 to 3 eV in the monoxides from MnO to NiO (Liu et al., 2020, J. Phys.: Condens. Matter 32, 015502). In our tests it is 0.7 eV too wide in TiO₂, whose shell is empty, and in LiCoO₂, whose cobalt has no moment, it is 6.5 eV where HSE06 gives 4.2.", "The study in r²SCAN has these doubts. At a charge of −1, but for the move of the conduction-band bottom to HSE06's, electrons are bound hardly more deeply than in the perfect crystal, if at all, and may lie on the host. So that charge isn't counted. By this method a hole also traps itself in the perfect crystal, by 1.29 eV, so no more than the rest of its depth binds it to the defect. Whether a charge more negative than 0 is stable isn't known, since that turns on an energy that this method can't give. The hybrid ran only on its structures, so a level beside a charge of −1 isn't settled here either.", "As the Fermi level rises through the gap, the defect's charge seems to go from +4 to +1, then 0, then −2. (+4/+1) isn't settled: at a charge of +3, its electron might trap itself in so polar a crystal, and no distortion that would trap it was calculated. Whatever that state's energy, the charges +4 and +2 cross 1.82 eV above the valence-band top and 3.37 eV below the conduction-band bottom. The charge of +1 may not be stable at all, since the state at a charge of +3 may lie lower. (+1/0) isn't settled, and came out 2.12 eV above the valence-band top and 3.06 eV below the conduction-band bottom. (0/−2) isn't settled, and came out 3.45 eV above the valence-band top and 1.74 eV below the conduction-band bottom. It takes more than one electron at once (negative U), and there the charge −1 lies 0.35 eV higher.", "Counting from the valence-band top, the study from r²SCAN's energies, in HSE06's gap of 4.2 eV, has (+4/+1) unsettled at 0.97 eV; (+1/0) at 1.51 eV; (0/−1) at 3.16 eV; (−1/−2) at 3.24 eV. That puts (+1/0) 2.65 eV, (0/−1) 1.01 eV and (−1/−2) 0.92 eV below HSE06's conduction-band bottom. That study's energy at a charge of +1 isn't plain r²SCAN's, whose self-interaction tends to spread a carrier. The trapped hole's energy is taken from its orbital, as calculated in the same structure without that carrier. Not all of that study's levels are settled.", "At a charge of 0, it has 6 O at 1.80 to 1.97 Å, where Hf had 6 O at 2.04 to 2.19 Å. At a charge of +1, with one unpaired electron and 53% of the atoms' spin on one Sn, it has 4 O at 1.66 to 1.70 Å, where Hf had 6 O at 2.04 to 2.19 Å (of which 2 O are now 2.69 to 2.72 Å away), and lies 0.3 Å off the site. At a charge of −2, it has 3 O at 1.75 to 1.87 Å, where Hf had 6 O at 2.04 to 2.19 Å (of which 3 O are now 2.75 to 2.88 Å away), and lies 0.6 Å off the site, and one Sn atom has moved 0.8 Å towards the defect's site. At a charge of +4, it has 5 O at 1.66 to 1.88 Å, where Hf had 6 O at 2.04 to 2.19 Å (of which 1 O is now 2.70 Å away), and lies 0.3 Å off the site.", "With self-interaction taken out, the study in r²SCAN traps a hole 1.51 eV from the valence-band top, at a charge of +1. Methods can differ by half an eV or more on such a carrier, even on one structure.", "These further numbers aren't settled. By DD-RSH-CAM's own states, at +4, +2, +1, 0, −1 and −2, (+4/+1) lies 1.70 eV above the valence-band top."], "on_the_method": {"known_error": "This sort of defect wasn't checked systematically, but donors' levels deeper than 0.1 eV were 0.4 eV from measured ones on average, and anion vacancies' 0.2 eV."}}, "run_times": {"this_property": ["Our DFT code, r²SCAN DFPT permittivity and Born charges with their ground state (11 atoms, 75 k-points, further k-points of its own for the field's response): 12 s on 16 vCPUs (Intel Xeon).", "Our DFT code, RPA@r²SCAN dielectric matrix at one q-point with its ground state (11 atoms, 3 k-points, 1,250 empty bands, 150 eV screening cutoff): 16 s on 16 vCPUs (Intel Xeon).", "Our DFT code, DD-RSH-CAM single point (11 atoms, 36 k-points): 35 s on 16 vCPUs (Intel Xeon).", "Our DFT code, r²SCAN single point (11 atoms, 75 k-points): 14 s on 4 vCPUs (Intel Xeon).", "Our DFT code, HSE06 single point (11 atoms, 36 k-points): 23 s on 16 vCPUs (AMD EPYC).", "Our DFT code, r²SCAN single point with band energies (11 atoms, 196 k-points, bands at 4 k-points): 20 s on 4 vCPUs (Intel Xeon).", "Our DFT code, r²SCAN DFPT Γ-point phonons, permittivity and Born charges with their ground state (11 atoms, 75 k-points, further k-points of its own for the field's response): 23 s on 16 vCPUs (AMD EPYC).", "pydefect, finite-size charge corrections, 38 runs: 2 to 4 s each on 4 vCPUs, summing to 1.8 min.", "Its runs, timed or not, include those on the perfect crystal, and the semilocal search for the defect's structures."]}}